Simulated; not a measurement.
{"formula": "Ba2TiSeS3", "space_group": "Immm", "property": "plasma frequency and Fermi velocity", "method": {"name": "r²SCAN+rVV10", "program": "The DFT code and BoltzTraP2 26.3.1", "known_error": "In our tests on 28 metals, its plasma frequencies missed the measured ones by 13% in the median and were mostly too high, most of all in the magnets Fe and FeSn, at 1.7 and 2.6 times the measured."}, "notes": ["BoltzTraP2 interpolated the bands from 1331 irreducible k-points. The sums over the Fermi surface are at 300 K, without spin–orbit coupling. The plasma frequency is Drude's, unscreened. All electrons are taken to have one mean free path λ, which isn't calculated. Correlations that make electrons heavier are left out."], "caution": "Some of these results are doubtful; see the notes after them.", "values": {"plasma_frequency_eV": 0.46, "rms_fermi_velocity_1e5_m_per_s": 2.5, "resistivity_times_mean_free_path_1e-16_ohm_m2": 670, "lowest_plasma_frequency_eV": 0.01, "highest_plasma_frequency_eV": 0.59, "resistivity_times_mean_free_path_along_best_axis_1e-16_ohm_m2": 428, "resistivity_times_mean_free_path_along_worst_axis_1e-16_ohm_m2": null}, "structure": {"cell": {"a": 4.739, "b": 4.936, "c": 15.728}, "sites": [["Ba", "4i", 0, 0, 0.3554], ["Ti", "2a", 0, 0, 0], ["Se", "2d", 0.5, 0, 0.5], ["S", "2b", 0, 0.5, 0.5], ["S", "4i", 0, 0, 0.1589]], "relaxed_in": "r²SCAN+rVV10", "starting_structure": "a calculated one from the Alexandria database"}, "ground_state": {"method": "r²SCAN+rVV10", "program": "dft", "energy_above_hull_meV_per_atom": 78, "magnetic_order": "none"}, "notes_on_the_results": {"notes": ["The plasma frequency is 0.59 eV along a, 0.53 along b and 0.01 along c, with a root mean square of 0.46. On their own k-mesh, these sums have 0.034 states per eV and atom at the Fermi level.", "The resistivity times λ is 428 × 10⁻¹⁶ Ω m² along a, 468 along b and over 100000 along c, with a harmonic mean of 670. A product of over 999 isn't given as a value, since it is only rough, and the k-mesh's noise can make it far too low.", "A plasma frequency under 0.2 eV may be mostly the k-mesh's noise.", "In this method it has few carriers, whose number rests on a slight overlap of the bands, so these figures are only rough.", "The remaining notes are on the crystal's structure and ground state.", "The ground state's bands, in r²SCAN+rVV10, touch or overlap only slightly, and that functional can close a real gap."]}, "run_times": {"this_property": ["r²SCAN+rVV10 single point with band energies, 7 runs (7 atoms, 243 k-points): from 7 s (bands at 73 k-points) to 19 s (bands at 1,331 k-points) on 16 vCPUs (AMD EPYC), summing to 77 s.", "BoltzTraP2, band interpolation and Boltzmann transport, 4 runs (7 atoms, 4 bands): from 2 s (73 irreducible k-points) to 7 s (1,331 irreducible k-points) on 4 vCPUs (AMD EPYC), summing to 13 s.", "Together these used 21 vCPU-minutes."]}}